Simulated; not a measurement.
{"conductor": "Mo (bcc)", "grain_boundary": "asymmetric 35.4° boundary (1 -4 1)/(-11 -4 5) (Σ27)", "guest": "C", "series": ["One C atom in each repeat of the asymmetric 35.4° boundary (1 -4 1)/(-11 -4 5) (Σ27) of Mo (bcc)"], "method_of_the_energies": "Plane-wave PAW DFT in our DFT code, at 0 K, without vibrations or spin–orbit coupling. The periodic cell has 250 atoms, and two boundaries about 16 Å apart, which an inversion makes alike. r²SCAN relaxed its atoms (to 0.015 eV/Å, on a coarser mesh, and without the program's test for saddles) and its third vector. The energies are single points on a mesh of 16 k-points in the whole zone, in a single layer along the normal, with a Gaussian smearing of 0.15 eV extrapolated to none, and with the search for lower electronic states on. Those in PBEsol and RPBE are on r²SCAN's structures, scaled evenly to each method's own bulk volume. The plane waves fade out smoothly around 540 eV in r²SCAN, 510 eV in PBEsol and 510 eV in RPBE. The segregation energy is the cost of moving the guest to the boundary from the perfect crystal, so a negative one favours the boundary. In the perfect crystal the guest has the lowest of 2 forms that r²SCAN relaxed, in holes that a learned potential proposed or in an atom's place. That cell is fixed, and has 144 sites and 64 k-points. Any of the host's atoms that are gained or lost count at the bulk's energy. The clean boundary has the same cutoffs and k-points.", "method_of_the_resistance": "Landauer transmission at zero bias between two semi-infinite perfect crystals, from plane-wave PAW DFT in our DFT code, in r²SCAN, PBEsol and LAK (the meta-GGA of Lebeda, Aschebrock and Kümmel), all on one structure. The junction's potential comes from a slab of 367 atoms, with about 15 Å or more of each crystal, k-points that span 38 Å or more, a Gaussian smearing of 0.1 eV and no search for lower electronic states. Each crystal's potential comes from a bulk run of its own. The plane waves fade out smoothly around 540 eV in r²SCAN, 510 eV in PBEsol and 570 eV in LAK. The conductance per area, G, is averaged over the electrons' energies at 300 K, with the atoms at rest, and is summed over 42 inequivalent k-points in r²SCAN, on a fixed mesh of 10×8. With G₁ and G₂ the perfect crystals' ballistic conductances, the specific resistance is 1/G − (1/G₁ + 1/G₂)/2, a formula that takes the arriving electrons' directions to be randomised. 1 fΩ m² is 10⁻¹⁵ Ω m². The junction is one boundary of the periodic cell, cut midway to the next on each side, and not relaxed again. The program's second, refined self-consistent run was left out.", "structure_found_by": "The clean boundary is the lowest that r²SCAN relaxed after a search on learned potentials. The learned potential PET-MAD relaxed one C atom in each of 211 of the boundary's holes, which gave 67 unlike sites that lie within 4 Å of its plane and beside a disturbed atom. This series takes that potential's three lowest, and others spread evenly over its ranks. This one was number 14 from the lowest, and r²SCAN relaxed it, with no annealing. The guests repeat with the cell.", "tests": "For three lone O and C atoms at such boundaries in Ru and Cu, finer meshes at the boundary changed the segregation energy by at most 0.025 eV (2.5%). A finer sum over k-points, with 15 Å of each crystal in place of 11, changed the added resistance by at most 3% of itself. Thicker grains weren't tested with a guest. Without one, grains about 1.7 times as thick changed the resistance by 7% in MoSi2, by 4% in Cu and by under 2% in seven other conductors. On 15 ordered grain boundaries in 11 conductors, 25 Å of each crystal in the slab changed the resistance by at most 0.5%. As a second code, SIESTA with TBtrans repeated 21 of our smaller general boundaries and faults in PBEsol, on the same structures and by the same formula. Of those, 9 had guests, and all were drawn at random. Our DFT code's whole resistance differed from SIESTA's by a median 0.9%, and by at most 19%.", "lab_check": "We found no usable measurement of what a known amount of an impurity adds to a boundary's resistance. On elemental metals' clean boundaries this method missed its lab check, as in earlier studies, since real polycrystals resisted up to several times as much. These energies haven't been compared with measurements.", "geometry": {"chosen": "At random, from the boundaries with unlike planes on the two sides that fit a small periodic cell, are turned by over 15° and lie over 10° from a symmetric one, leaving out those near Σ3 to Σ11. It stands for a general boundary, but isn't a draw from a real film's.", "lower grain": {"plane": "(1 -4 1)", "along_x": "[-1 -1 -3]"}, "upper grain": {"plane": "(-11 -4 5)", "along_x": "[-1 -1 -3]"}, "disorientation_deg": 35.4, "that_smallest_equivalent_rotation's_axis_from_the_boundary's_normal_deg": 18, "sigma": 27, "largest_strain_of_either_grain_in_the_plane_percent": 0.0, "r²SCAN_lattice_constants_A": [3.151, 3.151, 3.151]}, "guests_per_nm2": 0.79, "segregation_energy_eV": {"r²SCAN": -1.52, "PBEsol": -1.5, "RPBE": -1.35}, "resistance": {"r²SCAN": {"specific_resistance_fOhm_m2": 0.96, "conductance_per_fOhm_m2": 0.5618, "perfect_crystal's_ballistic_conductance_per_fOhm_m2": {"lower grain": 1.23, "upper grain": 1.21}, "percent_of_channels_reflected": {"lower grain": 54.3, "upper grain": 53.6}, "percent_that_must_reflect_for_want_of_a_channel_at_the_same_wavevector_of_this_cell": {"lower grain": 3.0, "upper grain": 2.0}, "change_in_the_resistance_on_every_other_k_point_percent": -0.2}, "PBEsol": {"specific_resistance_fOhm_m2": 0.92, "conductance_per_fOhm_m2": 0.5834, "perfect_crystal's_ballistic_conductance_per_fOhm_m2": {"lower grain": 1.27, "upper grain": 1.25}, "percent_of_channels_reflected": {"lower grain": 54.0, "upper grain": 53.4}, "percent_that_must_reflect_for_want_of_a_channel_at_the_same_wavevector_of_this_cell": {"lower grain": 3.0, "upper grain": 2.0}, "change_in_the_resistance_on_every_other_k_point_percent": 0.3}, "LAK": {"specific_resistance_fOhm_m2": 1.01, "conductance_per_fOhm_m2": 0.5365, "perfect_crystal's_ballistic_conductance_per_fOhm_m2": {"lower grain": 1.19, "upper grain": 1.16}, "percent_of_channels_reflected": {"lower grain": 54.8, "upper grain": 53.9}, "percent_that_must_reflect_for_want_of_a_channel_at_the_same_wavevector_of_this_cell": {"lower grain": 4.0, "upper grain": 2.0}, "change_in_the_resistance_on_every_other_k_point_percent": -0.6}}, "its_range_across_methods_as_percent_of_their_mean": 9.6, "resistivity_that_one_such_boundary_across_a_line_every_10_nm_would_add_uOhm_cm": {"r²SCAN": 9.6, "PBEsol": 9.2, "LAK": 10.1}, "the_clean_boundary": {"r²SCAN_energy_J_m2": 2.17, "specific_resistance_fOhm_m2": {"r²SCAN": 0.944, "PBEsol": 0.908, "LAK": 0.996}}, "added_resistance": {"fOhm_m2": {"r²SCAN": 0.015, "PBEsol": 0.012, "LAK": 0.017}, "as_percent_of_the_clean": {"r²SCAN": 1.6, "PBEsol": 1.3, "LAK": 1.7}, "agreement": "It's within our margin of 1.5% in some of the methods.", "fOhm_m2_on_every_other_k_point": {"r²SCAN": 0.015, "PBEsol": 0.013, "LAK": 0.016}}, "the_boundary": {"about": "In r²SCAN, against the perfect crystal with as many atoms. An atom is disturbed if its dozen or so nearest neighbours lie, as a root mean square, over 0.27 Å from their places on either side. Those counts, the distances and the holes are of the host's atoms alone. A guest's neighbours reach to 1.25 times its shortest bond to another element, allowing for the atoms' sizes.", "guests": [{"height_over_the_boundary's_plane_A": 0.4, "neighbours_A": [["Mo", 2.03], ["Mo", 2.07], ["Mo", 2.24], ["Mo", 2.27], ["Mo", 2.3], ["Mo", 2.3]], "Voronoi_volume_A3": 10.6, "Bader_charge_e": -1.47}], "the_guest_in_the_bulk": {"sort": "an added atom", "neighbours_A": [["Mo", 1.95], ["Mo", 1.95], ["Mo", 2.18], ["Mo", 2.18], ["Mo", 2.18], ["Mo", 2.18]], "Voronoi_volume_A3": 9.2, "Bader_charge_e": -1.56}, "farthest_that_a_host_atom_moved_A": 0.49, "with_the_guests": {"repeat's_area_A2": 126.3, "excess_volume_A3_per_A2": 0.27, "disturbed_atoms_per_nm2": 30.1, "thickness_of_their_layer_A": 5.6, "change_in_pairs_within_3.8_A_per_nm2": {"Mo–Mo": -8.7}, "shortest_distances_A": {"Mo–Mo": {"here": 2.38, "in_the_bulk": 2.73}}, "roomiest_hole's_distance_to_its_atoms_A": {"here": 2.29, "in_the_bulk": 1.76}}, "clean": {"repeat's_area_A2": 126.3, "excess_volume_A3_per_A2": 0.23, "disturbed_atoms_per_nm2": 28.5, "thickness_of_their_layer_A": 4.8, "change_in_pairs_within_3.8_A_per_nm2": {"Mo–Mo": -9.5}, "shortest_distances_A": {"Mo–Mo": {"here": 2.41, "in_the_bulk": 2.73}}, "roomiest_hole's_distance_to_its_atoms_A": {"here": 2.3, "in_the_bulk": 1.76}}}, "structure": {"repeat_in_the_plane_A": [[10.4499, 0.0, 0.0], [0.475, 12.0915, 0.0]], "lower_crystal": {"fills_the_heights_below_A": 0.0, "vectors_A": [[-1.9, -4.0305, 0.0], [5.225, 0.0, 0.0], [-2.85, -1.1196, 0.7426]], "atoms_A": [["Mo", 7.837, 8.621, -0.371]]}, "atoms_between_A": [["Mo", 8.324, 3.475, 0.334], ["Mo", 3.104, 3.473, 0.334], ["Mo", 6.883, 11.531, 0.379], ["Mo", 1.662, 11.529, 0.38], ["Mo", 10.2, 7.499, 0.4], ["Mo", 4.975, 7.497, 0.404], ["Mo", 0.252, 2.349, 1.088], ["Mo", 5.475, 2.35, 1.088], ["Mo", 2.13, 6.382, 1.13], ["Mo", 7.35, 6.388, 1.131], ["Mo", 9.254, 10.405, 1.151], ["Mo", 4.034, 10.4, 1.159], ["Mo", 9.726, 5.266, 1.827], ["Mo", 7.839, 1.23, 1.827], ["Mo", 2.617, 1.226, 1.828], ["Mo", 4.507, 5.269, 1.836], ["Mo", 1.171, 9.284, 1.894], ["Mo", 6.394, 9.291, 1.906], ["Mo", 1.665, 4.152, 2.534], ["Mo", 6.885, 4.157, 2.543], ["Mo", 10.213, 0.11, 2.595], ["Mo", 4.985, 0.111, 2.605], ["Mo", 8.753, 8.168, 2.638], ["Mo", 3.541, 8.166, 2.646], ["Mo", 4.059, 3.04, 3.281], ["Mo", 9.28, 3.038, 3.284], ["Mo", 7.825, 11.079, 3.355], ["Mo", 2.613, 11.062, 3.355], ["Mo", 0.665, 7.048, 3.371], ["Mo", 5.893, 7.062, 3.388], ["Mo", 1.256, 1.899, 4.027], ["Mo", 6.488, 1.913, 4.035], ["Mo", 8.264, 5.972, 4.084], ["Mo", 3.05, 5.969, 4.091], ["Mo", 10.191, 9.929, 4.118], ["Mo", 4.978, 9.929, 4.169], ["Mo", 10.624, 4.815, 4.75], ["Mo", 8.823, 0.817, 4.781], ["Mo", 5.417, 4.842, 4.782], ["Mo", 3.589, 0.807, 4.785], ["Mo", 2.065, 8.748, 4.888], ["Mo", 7.285, 8.799, 4.921], ["Mo", 2.679, 3.881, 5.402], ["Mo", 7.888, 3.881, 5.443], ["Mo", 1.232, 11.749, 5.499], ["Mo", 6.445, 11.793, 5.537], ["Mo", 9.611, 7.606, 5.681], ["Mo", 4.423, 7.639, 5.722], ["Mo", 5.218, 2.585, 6.127], ["Mo", 10.453, 2.587, 6.136], ["Mo", 8.704, 10.563, 6.248], ["Mo", 3.406, 10.492, 6.279], ["Mo", 1.347, 6.274, 6.442], ["Mo", 6.606, 6.363, 6.45], ["Mo", 7.915, 2.147, 7.128], ["Mo", 0.611, 9.444, 7.13], ["Mo", 2.713, 2.32, 7.204], ["Mo", 6.094, 9.773, 7.352], ["Mo", 4.381, 0.212, 7.55], ["Mo", 9.713, 0.143, 7.575], ["Mo", 9.223, 5.162, 7.603], ["Mo", 4.027, 5.198, 7.638], ["C", 1.668, 11.091, 7.655], ["Mo", 8.037, 7.899, 7.78], ["Mo", 2.756, 7.758, 7.814], ["Mo", 10.52, 3.008, 8.516], ["Mo", 5.334, 2.976, 8.522], ["Mo", 6.738, 0.459, 8.566], ["Mo", 1.581, 0.719, 8.734], ["Mo", 5.036, 7.987, 8.906], ["Mo", 3.411, 10.387, 8.923], ["Mo", 8.705, 10.358, 8.939], ["Mo", 10.258, 7.895, 9.017], ["Mo", 6.424, 5.72, 9.158], ["Mo", 1.203, 5.688, 9.199], ["Mo", 7.746, 3.431, 9.531], ["Mo", 2.551, 3.497, 9.597], ["Mo", 9.135, 1.125, 9.898], ["Mo", 3.945, 1.137, 9.925], ["Mo", 0.651, 10.829, 10.037], ["Mo", 5.854, 10.842, 10.043], ["Mo", 7.297, 8.555, 10.276], ["Mo", 2.096, 8.542, 10.291], ["Mo", 8.74, 6.256, 10.448], ["Mo", 3.545, 6.278, 10.448], ["Mo", 4.917, 4.003, 10.801], ["Mo", 10.127, 3.997, 10.812], ["Mo", 6.33, 1.614, 11.077], ["Mo", 1.093, 1.646, 11.125], ["Mo", 8.229, 11.396, 11.32], ["Mo", 3.003, 11.405, 11.333], ["Mo", 4.459, 9.075, 11.516], ["Mo", 9.69, 9.072, 11.523], ["Mo", 5.889, 6.788, 11.723], ["Mo", 0.671, 6.777, 11.754], ["Mo", 7.287, 4.485, 11.999], ["Mo", 2.064, 4.492, 12.025], ["Mo", 8.698, 2.175, 12.29], ["Mo", 3.486, 2.181, 12.305], ["Mo", 10.606, 11.912, 12.54], ["Mo", 5.386, 11.917, 12.546], ["Mo", 6.822, 9.607, 12.764], ["Mo", 1.6, 9.609, 12.769], ["Mo", 8.252, 7.3, 12.986], ["Mo", 3.032, 7.304, 12.99], ["Mo", 4.447, 5.021, 13.247], ["Mo", 9.663, 5.017, 13.251], ["Mo", 5.86, 2.696, 13.514], ["Mo", 0.628, 2.694, 13.53], ["Mo", 7.289, 0.362, 13.777], ["Mo", 2.063, 0.365, 13.785], ["Mo", 9.196, 10.128, 14.013], ["Mo", 3.973, 10.13, 14.014], ["Mo", 5.401, 7.829, 14.247], ["Mo", 10.623, 7.828, 14.251], ["Mo", 6.818, 5.534, 14.483], ["Mo", 1.595, 5.533, 14.49], ["Mo", 8.232, 3.219, 14.743], ["Mo", 3.012, 3.221, 14.747], ["Mo", 4.441, 0.893, 14.999], ["Mo", 9.663, 0.891, 15.005], ["Mo", 6.351, 10.66, 15.252], ["Mo", 1.125, 10.659, 15.251], ["Mo", 7.77, 8.351, 15.496], ["Mo", 2.544, 8.35, 15.497]], "upper_crystal": {"fills_the_heights_above_A": 15.617, "vectors_A": [[-5.225, 0.0, 0.0], [-0.475, -12.0915, 0.0], [1.425, -2.3138, 0.2475]], "atoms_A": [["Mo", 2.543, 8.357, 15.493]]}}, "run_times": ["relaxations of the guest in the boundary's holes, on the learned potential PET-MAD (250 atoms): 528 s on 32 vCPUs (AMD EPYC).", "r²SCAN relaxation of the boundary with its guest, in our DFT code (250 atoms): 21 s on one H200.", "r²SCAN single points of the grains' perfect crystals, in our DFT code, 2 runs (1 atoms): 8 to 16 s each on one H200.", "r²SCAN relaxation of the clean boundary, in our DFT code (248 atoms): 13 s on one H200.", "relaxations of the guest in the perfect crystal's holes, on the learned potential PET-MAD (145 atoms): 44 s on 32 vCPUs (AMD EPYC).", "r²SCAN relaxation of the guest in the perfect crystal, in our DFT code, 2 runs (144 to 145 atoms): 14 to 24 s each on one H200.", "r²SCAN single point of the perfect supercell, in our DFT code, 2 runs (144 atoms): 8 to 79 s each on one H200.", "r²SCAN single point of the guest in the perfect crystal, in our DFT code (145 atoms): 89 s on one H200.", "PBEsol relaxation of the bulk, in our DFT code (1 atoms): 7 s on 16 vCPUs (AMD EPYC).", "PBEsol single point of the guest in the perfect crystal, in our DFT code (145 atoms): 55 s on one H200.", "PBEsol single point of the perfect supercell, in our DFT code (144 atoms): 38 s on one H200.", "RPBE relaxation of the bulk, in our DFT code (1 atoms): 9 s on 16 vCPUs (AMD EPYC).", "RPBE single point of the guest in the perfect crystal, in our DFT code (145 atoms): 60 s on one H100.", "RPBE single point of the perfect supercell, in our DFT code (144 atoms): 38 s on one H200.", "r²SCAN single point of the bicrystal with its guests, in our DFT code (250 atoms): 208 s on one H200.", "PBEsol single point of the bicrystal with its guests, in our DFT code (250 atoms): 95 s on one H200.", "PBEsol single points of the grains' perfect crystals, in our DFT code (1 atoms): 12 s on one H200.", "RPBE single point of the bicrystal with its guests, in our DFT code (250 atoms): 96 s on one H200.", "RPBE single points of the grains' perfect crystals, in our DFT code (1 atoms): 26 s on one H200.", "r²SCAN single point of the bicrystal, in our DFT code (248 atoms): 186 s on one H200.", "PBEsol single point of the bicrystal, in our DFT code (248 atoms): 91 s on one H200.", "RPBE single point of the bicrystal, in our DFT code (248 atoms): 102 s on one H200.", "r²SCAN transmission in our DFT code, 2 runs (366 to 367 atoms): 341 to 347 s each on one H200.", "PBEsol transmission in our DFT code, 2 runs (366 to 367 atoms): 324 to 330 s each on one H200.", "LAK transmission in our DFT code, 2 runs (366 to 367 atoms): 386 to 398 s each on one H200.", "r²SCAN relaxation of the boundary with its guests taken out again, in our DFT code (248 atoms): 19 s on one H200."]}